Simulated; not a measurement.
{"formula": "Y2Rh2Ge", "space_group": "C2/c", "property": "orbital make-up of the electronic states", "method": {"name": "r²SCAN, with Löwdin's projections of the states", "program": "our DFT code", "known_error": "In our tests on 61 crystals, our DFT code and VASP agreed within 0.05 eV on a centre and 1 point on a share nine times in ten, but another choice of orbitals often changes a share by 10 to 60% of itself, and typically moves a centre by 0.1 eV, or by 0.3 for an early metal's d and 0.7 for a metal's p."}, "notes": ["Our DFT code projects the states on free atoms' orbitals, made orthogonal by Löwdin's method, and our own script averages over energy, so counts and shares are approximate.", "A shell's centre is the mean energy of the middle 80% of its filled states, over all its element's atoms, and its marks are the means around their 10% and 90% points. Its count includes its share of the bonds, so a formally empty shell has one too.", "Energies are from the Fermi level, and states are counted down to −12 eV, or −17 for Y 4d, Ge 4s and Ge 4p. A shell may have gaps between its marks, so its centre is a mean and needn't be a level. Weight in a distant band can pull a mark far out, and the centre too.", "Densities of states are of both spins, and are converged to about 5%, except beside narrow peaks and in dips. Those at the Fermi level are averaged over about 0.1 eV, so beside a steep edge they take in its tail.", "The rest of the states lies in shells that aren't named, such as most elements' outer s, or in no orbital, as between the atoms. Most metals' empty p shells aren't projected on, so their neighbours' counts and shares take in part of that weight.", "The d shell of Y is wide enough to take in part of the neighbours' states, so its weight in the filled states and at the Fermi level can be too high."], "structure": {"cell": {"a": 9.912, "b": 5.386, "c": 7.635, "beta": 103.61}, "sites": [["Y", "8f", 0.1479, 0.1462, 0.1493], ["Rh", "8f", 0.1307, 0.368, 0.5018], ["Ge", "4e", 0, 0.6471, 0.25]], "relaxed_in": "r²SCAN", "starting_structure": "a calculated one from the Alexandria database"}, "values": {"filled_shells": {"Y 4d": {"electrons_per_atom": 1.9, "centre_eV": -2.5, "lower_mark_eV": -5.4, "upper_mark_eV": -0.4}, "Rh 4d": {"electrons_per_atom": 8.4, "centre_eV": -2.64, "lower_mark_eV": -4.2, "upper_mark_eV": -1.2}, "Ge 4s": {"electrons_per_atom": 1.4, "centre_eV": -9.3, "lower_mark_eV": -9.8, "upper_mark_eV": -4.8}, "Ge 4p": {"electrons_per_atom": 2.9, "centre_eV": -3.4, "lower_mark_eV": -5.0, "upper_mark_eV": -0.7}}, "states_at_the_fermi_level_per_eV_per_atom": 0.65, "mean_states_per_eV_per_atom_in_ranges_from_the_fermi_level": {"−1.5 to 0 eV": 0.66, "−0.3 to 0 eV": 0.57, "0 to 0.3 eV": 0.64, "0 to 1.5 eV": 0.73}, "shares_at_the_fermi_level_percent": {"Y 4d": 44, "Rh 4d": 27, "Ge 4p": 15, "Ge 4s": 1, "the rest": 13}, "states_at_the_fermi_level_per_eV_per_atom_of_its_element": {"Y 4d": 0.71, "Rh 4d": 0.44, "Ge 4s": 0.033, "Ge 4p": 0.47}}, "ground_state": {"method": "r²SCAN", "program": "our DFT code", "energy_above_hull_meV_per_atom": 42, "magnetic_order": "none"}, "notes_on_the_results": {"notes": ["Within 1.5 eV of the Fermi level the density of states, per eV and atom and averaged over about 0.1 eV, is highest (1.20) at −1.30 eV. Within 1.5 eV of the Fermi level it is lowest (0.30) at −0.40 eV."]}, "run_times": {"this_property": ["Our DFT code, r²SCAN single point with density of states (10 atoms, 320 k-points, 1,764-point k-mesh for the density of states): 40 s on 16 vCPUs (AMD EPYC)."]}}